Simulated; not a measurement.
{"formula": "MgMnSi2O6", "space_group": "Pbca", "property": "band gap", "method": {"name": "HSE06, without phonons or spin–orbit coupling", "program": "dft"}, "notes": ["HSE06's band edges were sought on its k-mesh, at points where the ground state's bands lie at or near their edges, and where its own levels pointed to a narrower gap. So a place that symmetry doesn't fix is usually taken from those bands, and is only rough.", "Excitations within a partly filled d shell can absorb light far below this gap.", "Coordinates of k are in the reciprocal axes of the conventional cell.", "The remaining notes are on the crystal's structure and ground state.", "r²SCAN+U can choose the wrong magnetic order, or give one to a crystal that really has none."], "caution": "The crystal's structure or ground state is in some doubt; see the notes after the results.", "values": {"band_gap_eV": 4.81, "gap_type": "indirect, but nearly direct", "valence_top_at": "near k = (0.24, 0.5, 0.35)", "conduction_bottom_at": "Γ", "least_direct_gap_eV": 4.83, "least_direct_gap_at": "Γ", "sizes_of_the_largest_moments_within_atomic_spheres_μB": {"Mn": 4.18}}, "structure": {"cell": {"a": 5.263, "b": 18.434, "c": 8.908}, "sites": [["Mg", "8c", 0.1215, 0.1249, 0.1547], ["Mn", "8c", 0.1241, 0.1228, 0.5199], ["Si", "8c", 0.0491, 0.7291, 0.6592], ["Si", "8c", 0.208, 0.0243, 0.8379], ["O", "8c", 0.0472, 0.6833, 0.1636], ["O", "8c", 0.05, 0.6908, 0.4984], ["O", "8c", 0.0803, 0.5523, 0.7111], ["O", "8c", 0.1823, 0.1981, 0.734], ["O", "8c", 0.2059, 0.5635, 0.3367], ["O", "8c", 0.211, 0.5632, 0.991]], "relaxed_in": "r²SCAN+U (U = 1.7 eV on Mn)", "starting_structure": "a calculated one from the Materials Project"}, "ground_state": {"method": "r²SCAN+U", "program": "dft", "energy_above_hull_meV_per_atom": 0, "band_gap_eV": 3.83, "magnetic_order": "antiferromagnetic", "kind_of_order_is_decided_in_this_method": false}, "notes_on_the_results": {"notes": ["The remaining notes are on the crystal's structure and ground state.", "The magnetic order is undecided, since the lowest states are too close to rank with confidence.", "The gap depends on the order: in r²SCAN+U and on the same k-points, another state, with a net moment of 1.3 μB per formula unit, has a gap that is 0.15 eV narrower."], "on_the_method": {"known_error": "We have no test on such salts of divalent manganese, and in our tests on ten ionic halides without moments, to which it gave 4 to 6 eV, HSE06 was 1.1 to 2.6 eV narrower than the measured band gap."}}, "run_times": {"this_property": ["HSE06 single point with band energies (80 atoms, 6 k-points, bands at 7 k-points, spin-polarised): 3.5 min on 32 vCPUs (Intel Xeon)."]}}